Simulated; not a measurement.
{"formula": "Sc2MnIr5B2", "space_group": "P4/mbm", "property": "orbital make-up of the electronic states", "method": {"name": "r²SCAN, with Löwdin's projections of the states", "program": "our DFT code", "known_error": "In our tests on 61 crystals, our DFT code and VASP agreed within 0.05 eV on a centre and 1 point on a share nine times in ten, but another choice of orbitals often changes a share by 10 to 60% of itself, and typically moves a centre by 0.1 eV, or by 0.3 for an early metal's d and 0.7 for a metal's p."}, "notes": ["Our DFT code projects the states on free atoms' orbitals, made orthogonal by Löwdin's method, and our own script averages over energy, so counts and shares are approximate.", "A shell's centre is the mean energy of the middle 80% of its filled states, over all its element's atoms, and its marks are the means around their 10% and 90% points. Its count includes its share of the bonds, so a formally empty shell has one too.", "Energies are from the Fermi level, and states are counted down to −12 eV, or −17 for Sc 3d and B 2p. A shell may have gaps between its marks, so its centre is a mean and needn't be a level. Weight in a distant band can pull a mark far out, and the centre too.", "Densities of states are of both spins, and are converged to about 5%, except beside narrow peaks and in dips. Those at the Fermi level are averaged over about 0.1 eV, so beside a steep edge they take in its tail.", "The rest of the states lies in shells that aren't named, such as most elements' outer s, or in no orbital, as between the atoms. Most metals' empty p shells aren't projected on, so their neighbours' counts and shares take in part of that weight.", "The d shell of Sc is wide enough to take in part of the neighbours' states, so its weight in the filled states and at the Fermi level can be too high.", "These states are calculated without spin–orbit coupling, which would split Ir 5d.", "The remaining notes are on the crystal's structure and ground state.", "r²SCAN can give a metal moments that are too large, or that the real one lacks, and can choose the wrong order."], "values": {"filled_shells": {"Sc 3d": {"electrons_per_atom": 1.8, "centre_eV": -3.1, "lower_mark_eV": -6.4, "upper_mark_eV": -0.8}, "Mn 3d": {"electrons_per_atom": 5.5, "centre_eV": -2.87, "lower_mark_eV": -4.9, "upper_mark_eV": -1.0}, "Ir 5d": {"electrons_per_atom": 7.9, "centre_eV": -3.61, "lower_mark_eV": -6.4, "upper_mark_eV": -1.5}, "B 2p": {"electrons_per_atom": 2.6, "centre_eV": -5.36, "lower_mark_eV": -7.7, "upper_mark_eV": -1.7}}, "states_at_the_fermi_level_per_eV_per_atom": 0.28, "mean_states_per_eV_per_atom_in_ranges_from_the_fermi_level": {"−1.5 to 0 eV": 0.47, "−0.3 to 0 eV": 0.28, "0 to 0.3 eV": 0.31, "0 to 1.5 eV": 0.43}, "shares_at_the_fermi_level_percent": {"Ir 5d": 54, "Sc 3d": 15, "Mn 3d": 10, "B 2p": 7, "the rest": 14}, "states_at_the_fermi_level_per_eV_per_atom_of_its_element": {"Sc 3d": 0.21, "Mn 3d": 0.28, "Ir 5d": 0.31, "B 2p": 0.1}}, "structure": {"cell": {"a": 9.395, "c": 3.038}, "sites": [["Sc", "4g", 0.1765, 0.6765, 0], ["Mn", "2a", 0, 0, 0], ["Ir", "2c", 0, 0.5, 0.5], ["Ir", "8j", 0.0702, 0.2179, 0.5], ["B", "4g", 0.3754, 0.8754, 0]], "relaxed_in": "r²SCAN", "starting_structure": "a calculated one from the Materials Project"}, "ground_state": {"method": "r²SCAN", "program": "our DFT code", "energy_above_hull_meV_per_atom": 0, "magnetic_order": "antiferromagnetic"}, "notes_on_the_results": {"notes": ["Within 1.5 eV of the Fermi level the density of states, per eV and atom and averaged over about 0.1 eV, is highest (0.94) at the lower end of that range. Within 1.5 eV of the Fermi level it is lowest (0.14) at +0.60 eV."]}, "run_times": {"this_property": ["Our DFT code, r²SCAN single point with density of states (20 atoms, 192 k-points, 1,078-point k-mesh for the density of states, spin-polarised): 2.6 min on 16 vCPUs (Intel Xeon)."]}}